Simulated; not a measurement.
{"formula": "Ca3Rh2Zn4", "space_group": "C2/m", "property": "optical response and colour of a metal", "method": {"name": "r²SCAN", "program": "dft", "known_error": "In our tests on 21 metals, its reflectance near 633 nm missed the measured one by 4 percentage points in the median, but by 19 to 28 in copper, TiN and AuAl₂, and in an earlier test by 38 in VN."}, "notes": ["The spectrum is that of independent particles, without local fields or spin–orbit coupling. The free electrons' damping isn't calculated, but taken as 0.1 eV. The transitions between bands are smeared by 0.1 eV, and their lifetimes, which would smooth peaks and dips, are left out.", "A reflectance is a flat surface's at normal incidence, and the colour is that of its mirror reflection in daylight. They and ε are means over polarisations. The film is free-standing and has that mean ε, and the sunlight is AM1.5G. The sphere is far smaller than the wavelength, and a value for a range is a mean over photon energy.", "The lowest plasmon is taken as the first energy at which ε₁ rises through zero with an ε₂ under 2, or under 5 if that zero is sharp. The strongest peak of energy loss can lie far higher. Over 8 eV ε₁ often grazes zero, so the plasmon can be many eV wide, and another zero could have counted. Its energy hasn't been tested against measurement."], "values": {"unscreened_plasma_energy_of_free_electrons_eV": 3.85, "least_unscreened_plasma_energy_over_polarisations_eV": 3.07, "polarisation_of_plasmon_and_onset": "in the direction in which the crystal conducts best", "lowest_plasmon_eV": 11.26, "interband_onset_eV": null, "reflectance_percent": {"450 nm": 56, "550 nm": 58, "633 nm": 59, "650 nm": 59}, "permittivity_at_633_nm": {"ε1": -6.6, "ε2": 17}, "interband_ε2": {"0.5 eV": 50, "0.75 eV": 45, "1 eV": 41, "1.25 eV": 27, "1.5 eV": 20, "2 eV": 16, "3 eV": 7.9, "5 eV": 3.5}, "plasmonic_quality_−ε1/ε2_at_633_nm": 0.39, "colour_CIELAB": {"L*": 81, "a*": 0, "b*": 2, "C*": 2}, "sunlight_absorbed_by_an_opaque_piece_percent": 38, "daylight_through_a_10_nm_film_percent": 30, "width_of_hyperbolic_range_eV": 0.0, "absorption_of_a_small_sphere_in_water_um2_per_um3": {"400 to 700 nm": 23, "700 to 1350 nm": 5.8}, "mean_interband_ε2_from_800_to_2500_nm": 36}, "structure": {"cell": {"a": 10.19, "b": 4.511, "c": 8.372, "beta": 107.97}, "sites": [["Ca", "2a", 0, 0, 0], ["Ca", "4i", 0.365, 0, 0.3116], ["Rh", "4i", 0.3251, 0, 0.6521], ["Zn", "4i", 0.0971, 0, 0.4107], ["Zn", "4i", 0.2833, 0, 0.9262]], "relaxed_in": "r²SCAN", "starting_structure": "a calculated one from the Alexandria database"}, "ground_state": {"method": "r²SCAN", "program": "dft", "energy_above_hull_meV_per_atom": 70, "magnetic_order": "none"}, "notes_on_the_results": {"notes": ["The free electrons' plasma energy is 3.85 eV (4.5 along b, 3.9 at 35° from c and 3.1 at 53° from a). The plasmon is given for light polarised in the direction in which the crystal conducts best. That polarisation's ε₁ first rises through zero at 5.93 eV, but with an ε₂ of 2.8 that is too damped to count as a plasmon. With such a loss a zero counts only if its width is under a fifth of its energy, and this one's width is 2.36 eV. The lowest zero that is sharp, or has little loss, is the plasmon at 11.26 eV.", "For light polarised in the direction in which the crystal conducts best, the ε₂ of the transitions between bands is already over 1 at 0.3 eV, the lowest energy that is looked at, so no onset is given. A clear window, in which it stays under 1 just above the plasmon, is looked for only where the plasmon lies under 5 eV.", "At 633 nm, by axis, ε is −9.7 + 20i at 8° from c, −6.9 + 17i along b and −3.0 + 15i nearly perpendicular to the bc plane. Depending on the polarisation, the reflectance runs from 54 to 64%, a contrast of 10 points.", "The absorption of a small sphere of it in water has no strong, clear peak between 0.5 and 5 eV, but rises to 100 μm² per μm³ by 5 eV. The sphere's plasmon needs ε₁ near −3.5 and a small ε₂.", "From 5.23 eV to 6.52 eV, ε₁ is negative for one polarisation and positive for another, and that is the widest of several such stretches. But to count as hyperbolic it has to be larger in size than ε₂ in both, and no such range is 0.05 eV wide. Within that stretch it comes nearest at 5.52 eV, where ε is −1.0 + 3.3i at 13° from a and 0.56 + 3.6i at 31° from c."]}, "run_times": {"this_property": ["r²SCAN single point with independent-particle optics (9 atoms, 384 k-points, 192-point k-mesh for the optics, 135 bands, k·p interpolation between the k-points): 47 s on 16 vCPUs (AMD EPYC)."]}}